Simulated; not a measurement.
{"formula": "C18H18Cl2F4N2Pd", "space_group": "P-1", "property": "band gap under pressure", "method": {"name": "r²SCAN+rVV10, from cells of slightly less and more volume with the shape and atoms relaxed, at 0 K", "program": "dft", "known_error": "In our tests of r²SCAN on nine mostly stiff crystals without moments, the gap's dE/d ln V was on average 1.0 eV from the measured one and its dE/dP 7 meV per GPa, though a soft crystal's error per GPa can be many times that."}, "notes": ["The remaining notes are on the crystal's structure and ground state.", "In a crystal of molecules, the gap in r²SCAN+rVV10 was typically 35 to 45% narrower than by G₀W₀ in our tests."], "caution": "The crystal's structure or ground state is in some doubt; see the notes after the results.", "structure": {"cell": {"a": 7.346, "b": 8.002, "c": 9.126, "alpha": 114.24, "beta": 104.17, "gamma": 95.25}, "sites": [["N", "2i", 0.1862, 0.8327, 0.0194], ["H", "2i", 0.1015, 0.4563, 0.8864], ["H", "2i", 0.1121, 0.0138, 0.2917], ["H", "2i", 0.2435, 0.8986, 0.3985], ["H", "2i", 0.2308, 0.3595, 0.4255], ["H", "2i", 0.3046, 0.9246, 0.8047], ["H", "2i", 0.3652, 0.092, 0.3892], ["H", "2i", 0.3773, 0.6114, 0.1926], ["H", "2i", 0.493, 0.6882, 0.0743], ["H", "2i", 0.449, 0.1772, 0.7026], ["Pd", "1a", 0, 0, 0], ["C", "2i", 0.1495, 0.5122, 0.8092], ["C", "2i", 0.1612, 0.3925, 0.6529], ["C", "2i", 0.2025, 0.7047, 0.8627], ["C", "2i", 0.2465, 0.9686, 0.3186], ["C", "2i", 0.2248, 0.4536, 0.549], ["C", "2i", 0.2832, 0.8418, 0.1617], ["C", "2i", 0.2639, 0.7747, 0.7621], ["C", "2i", 0.2755, 0.646, 0.6095], ["C", "2i", 0.4352, 0.7344, 0.1801], ["Cl", "2i", 0.2539, 0.2513, 0.0941], ["F", "2i", 0.1059, 0.2063, 0.599], ["F", "2i", 0.3392, 0.7107, 0.5117]], "relaxed_in": "r²SCAN+rVV10", "starting_structure": "a measured one from the Crystallography Open Database"}, "values": {"gap_slope_with_pressure_meV_per_GPa": null, "gap_slope_with_log_volume_eV": null, "least_direct_gap_slope_with_log_volume_eV": null, "hydrostatic_bulk_modulus_GPa": null}, "ground_state": {"method": "r²SCAN+rVV10", "program": "dft", "energy_above_hull_meV_per_atom": 235, "band_gap_eV": 2.61, "magnetic_order": "none"}, "notes_on_the_results": {"notes": ["Under pressure the cell's shape doesn't follow smoothly, so the numbers that follow may be far off, and don't count as results. With 2% less and more volume (steps of 0.02 in ln V), and the shape and atoms relaxed, the pressure changes by +0.27 and −0.22 GPa, which is a bulk modulus of 12.1 GPa. Each 1% of volume changes a by 0.46%, b by 0.06% and c by 0.69%, and the angles too. The r²SCAN+rVV10 gap changes by +6 meV when squeezed and by −5 meV when stretched, so dE/d ln V is −0.28 eV and dE/dP is 23.6 meV per GPa. The gap stays direct, so the least direct gap has nearly the same slope.", "The remaining notes are on the crystal's structure and ground state.", "The crystal's relaxation moved far from the starting structure.", "Its volume ends 8% smaller than in the measured structure from which it began. The calculation leaves out thermal and zero-point expansion."]}, "run_times": {"this_property": ["r²SCAN+rVV10 relaxation in a fixed cell, 11 runs (45 atoms, 96 k-points): from 44 s (1 step) to 2.7 min (9 steps) on 16 vCPUs, summing to 15 min.", "r²SCAN+rVV10 single point with band energies, 3 runs (45 atoms, bands at 53 k-points): from 18 s to 22 s (both of those: 3×3×3 k-mesh) on 16 vCPUs (Intel Xeon), summing to 60 s.", "Together these used 4.4 vCPU-hours."]}}